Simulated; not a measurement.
{"formula": "NaCuMnCl6", "space_group": "P312", "property": "magnetic ground state among collinear orders", "method": {"name": "r²SCAN+U (U = 1.7 eV on Mn)", "program": "dft", "known_error": "On oxides and halides with a U in our tests, it told rightly whether a magnet has a net moment or is an antiferromagnet in 158 of 184, missed measured ordered moments by 0.3 μB on average, and gave an order to 10 of 11 that really have none. Its competing phases and elements may have used any of our builds. Put on one zero, their energies agreed within 0.13 meV per atom in nine of ten, but about one magnetic run in fifty ended in another state."}, "notes": ["The moments are spins alone, and a site's is that within a sphere whose radius is about 0.4 of its atom's shortest bond.", "The polarisation is averaged over about 0.1 eV.", "r²SCAN binds monovalent Cu in halides too weakly against divalent Cu and the metal, by 0.3 to 0.5 eV for each Cu atom in our tests against measurement. So it makes the real CuCl, CuBr and CuI unstable, and halides with less Cu too stable."], "caution": "Some of these results are doubtful; see the notes after them.", "values": {"magnetic_order": "ferrimagnetic", "kind_of_order_is_decided_in_this_method": false, "net_moment_μB_per_formula_unit": 3.0, "magnetisation_T": 0.17, "site_moments_μB": {"Cu": -0.76, "Mn": 4.33, "Cl": -0.12}, "spin_polarisation_at_fermi_level_percent": 100, "whole_band_gap_of_the_insulating_spin_eV": 4.98, "list_of_orders": [{"order": "parallel spins on Mn with Cu opposed", "energy_meV_per_magnetic_atom": 0}, {"order": "spins opposed in all of the Mn–Mn pairs at 6.11 Å and none at 6.28 Å", "energy_meV_per_magnetic_atom": 0.1}, {"order": "spins opposed in none of the Mn–Mn pairs at 6.11 Å and 2/3 at 6.28 Å", "energy_meV_per_magnetic_atom": 17.6}, {"order": "spins opposed in half of the Mn–Mn pairs at 6.11 Å and 2/3 at 6.28 Å", "energy_meV_per_magnetic_atom": 18.0}]}, "structure": {"cell": {"a": 6.277, "c": 6.107}, "sites": [["Na", "1a", 0, 0, 0], ["Cu", "1d", "1/3", "2/3", 0.5], ["Mn", "1f", "2/3", "1/3", 0.5], ["Cl", "6l", 0.3575, -0.0136, 0.7242]], "relaxed_in": "r²SCAN+U (U = 1.7 eV on Mn)", "starting_structure": "a calculated one from the Alexandria database"}, "ground_state": {"method": "r²SCAN+U", "program": "dft", "energy_above_hull_meV_per_atom": 38}, "notes_on_the_results": {"notes": ["By their coarse meshes of k-points, the list's energies can be several meV off.", "The magnetic order is undecided, since the lowest states are too close to rank with confidence. One of them has opposed spins and no net moment, and the values are for another. Spins are opposed in all of the Cu–Mn pairs at 3.62 Å.", "This is the lowest state found from 13 collinear starts. The list's distances and energies, per Cu or Mn atom, are from rougher runs with fewer k-points, on the structure relaxed from parallel spins. With the full k-points, and relaxed only where that promised a gain, the best other state whose large spins aren't parallel lies 0.1 meV per Cu or Mn atom higher. The gap depends on the order: in r²SCAN+U and on the same k-points, another state, with opposed spins and no net moment, has a gap of 0.23 eV. The list leaves out further states, from +18.5 up.", "The electrons with a U may settle in several states, and this is the lowest that a search found in this cell.", "It is a half-metal, with its gap in the minority spin.", "The crystal comes out as a metal with its U, which suits insulators: a U favours moments, and an order of charges or orbitals that would open a gap can be missed."]}}